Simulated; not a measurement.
{"property": "capture of carriers at a defect's level", "host": "crystalline InGaZnO₄, with Ga and Zn ordered in rows", "formula": "InGaZnO4", "space_group": "P2/m", "defect": "Sn on a site of Ga next to W on a site of In", "symbol": "Sn_Ga–W_In", "level": "(+3/+2)", "lies_on": "site 1 of In's 2 kinds (6 O at a mean 2.19 Å in the crystal)", "series": ["Capture at the levels of Sn_Ga–W_In in crystalline InGaZnO₄, with Ga and Zn ordered in rows", "Capture at the (+3/+2) level of Sn_Ga in crystalline InGaZnO₄, with Ga and Zn ordered in rows, alone and with a neighbouring defect", "Capture at the (+3/+2) level of W_In in crystalline InGaZnO₄, with Ga and Zn ordered in rows, alone and with a neighbouring defect"], "method": "Every value is calculated by DFT, and not measured, in our plane-wave PAW DFT code. Each is under its method's name: the screened hybrid HSE06; DD-r²SCAN, which is r²SCAN with a share of 1/ε∞ = 0.247 of unscreened exact exchange; the middle-range hybrid HISS; or plain r²SCAN, whose gap is too narrow. The cell has 168 sites, on r²SCAN's lattice, with one mean-value k-point and smooth cutoffs centred on 510 eV (HSE06 and HISS) and 540 eV (DD-r²SCAN and r²SCAN). Each charge's start came from a search of many sites, shapes and spins in r²SCAN and HSE06, on an earlier build. HSE06 relaxed those starts. To find two states that a downhill path joins, one charge's structure is then given the other charge and relaxed. Each method relaxed both states at those spins, and followed each along the line through the minima, with closed shells kept unpolarised. Lower electronic states were searched for at both minima's structures, and not at the other points. The points take a looser SCF tolerance than the default, which moved a test's energy by under 0.2 meV. Where the carrier leaves its orbital on the defect, the difference of the two curves is extended as a straight line. Levels have Kumagai and Oba's correction (Phys. Rev. B 89, 195205), and count from that method's own band edges. The ions beyond the cell are added, as a second vibration that a point charge displaces, to the relaxation energies, Huang–Rhys factors, light, barriers and cross-sections. Cross-sections follow Alkauskas, Yan and Van de Walle (Phys. Rev. B 90, 075202), on each method's anharmonic curves. All take HSE06's electron–phonon coupling with the bands within 26 meV of the edge, uncorrected for the cell's charge, and a point charge's Sommerfeld factor at HSE06's harmonic mean mass. That analysis is by our own code. There is no spin–orbit coupling, dispersion term, vibrational entropy or narrowing of the gap by vibrations.", "lab_check": {"result": "This kind missed most of the marks that were set before it was compared with measurements. Only its levels passed. The figures are HSE06's, mostly for Si, Ge and GaN, and no gate oxide or silicon nitride was checked.", "levels": "Passed in HSE06 and DD-r²SCAN, and missed in the other two. 55 of 57 were found, and missed by 0.13 eV on average (10% of the gap), and by up to 0.67. DD-r²SCAN's missed by 0.13, HISS's by 0.18 and r²SCAN's by 0.28. Differences within a host missed by 0.14 eV, which is 90% of their mean size, though those over 0.2 eV had the right sign in 93% of pairs. The only three in oxides (Ga₂O₃ and ZnO) were all about 0.4 eV too shallow (34 to 71% of their depth). HSE06's gaps of GaN and AlN are 8% too narrow, and the other hybrids' 5 to 16% too wide. Oxides' gaps may be further off.", "relaxation_energies": "Missed. 20 were too large by 0.17 eV on average (53% of the measured mean), as an offset and not a factor, and the other hybrids' were larger still. In GaN about 0.07 eV of that comes from how the measured ones are defined. Changes within a host were good to 28%, and those over 0.1 eV had the right sign in 96% of pairs. Ten phonon energies were 37% too low, largely as they leave out the ions beyond the cell.", "light": "Missed. All 16 energies were too low, by 0.45 eV on average (17%; DD-r²SCAN's missed by 12% and HISS's by 11%) and by up to 1.3 in ZnO, though changes over 0.2 eV within a host all had the right sign. Ten widths in GaN were within 11% on average, but their order was unreliable.", "cross_sections": "Missed badly. 30 of 44 got a value. The 16 that release under three times their relaxation energy were off by a median factor of 10, and by up to 10⁵. The other 14 were off by a median factor of about 6,000, and by up to 10¹⁰ or more, nearly all too low, as were all 7 at attractive centres.", "barriers": "Missed. The cross-sections' own had a value for only 11, which missed by 0.02 eV on average, or as much as their size. Of the 16 classical barriers on the curves, 8 were under 0.1 eV, and the rest were 0.12 to 2.3 eV. So a high barrier or a small cross-section here doesn't show that the real capture is slow."}, "known_error": "A random sample, of 69 levels of 25 defects, was repeated in HSE06 in a cell about twice as large, at one k-point. In gaps over 2 eV the levels moved by 0.3% of the gap on average, the relaxation energies by 1.5% of their mean and the barriers by 5% of theirs. In narrower gaps those were 1.3%, 7% and 27%, the last mostly in a few cases. Cross-sections typically moved under twofold, but at worst by over 10⁵ (in Ge). By the later, fuller set of those repeats, about one in nine distances between the minima, and one in seven Huang–Rhys factors, moved by 10% or more. Searching 26 crossings in all coordinates changed their barriers by about 20% of their mean, and lowered 5 by over 0.1 eV. In a small cell, VASP's HSE06 repeated 172 sums of the two relaxation energies to 0.3% of their mean in the wider gaps, and to 0.5% in the narrower. In one more it ended in another electronic state, and was 55% higher. A barrier that rests on an extended curve is rough. Searching 61 defects again, with three times the random moves, found a lower state at 7 of their 183 stable charges (4%).", "definitions": "Q is the mass-weighted distance along the straight line from the higher charge's minimum (x = 0) to the lower's (x = 1). A charge's relaxation energy is its energy at the other's structure above its own minimum. Its phonon energy is from the cell's curvature along Q about that minimum, and its Huang–Rhys factor counts the phonons in its relaxation. A barrier on the curves is the least classical energy at which the two states meet, with the carrier at its band's edge. Tunnelling or a crossing off the line can make a real activation energy far lower, and a repulsive centre's field adds to it. Marcus's is (released − λ)²/4λ, for the mean relaxation energy λ, where the two are within twofold. A capture is inverted if it releases more than the final charge's relaxation energy. Light's energies are vertical ones, between the level and that band's edge. They're given where they lie in the gap and both charges keep the carrier on the defect, and don't show that it glows. A width is at half height, for a Gaussian. It takes one vibration along the line for all those in the cell, and so is narrower than they would give wherever soft and stiff ones both take part. A cross-section is for direct capture by many phonons alone, into one final structure, and is the coefficient over √(3kT/m), with the density-of-states mass. It leaves out capture through excited or hydrogen-like states, other vibrations, Auger capture and light, so a real one can be far larger. The carrier is taken to be in its band, though many oxides trap holes by themselves. A host's atom between the sites, with an empty site beside it, has sometimes just swung aside by about 1 Å, with its bonds whole. A small v is a vacancy.", "notes_with_values_in_HSE06_unless_they_name_another_method": ["Some of these results are doubtful; see the notes after them."], "band_gap_eV": {"HSE06": 3.02, "DD-r²SCAN": 4.08, "HISS": 4.04, "r²SCAN": 1.79}, "level_above_valence_band_eV": {"HSE06": 2.35, "DD-r²SCAN": 2.73, "HISS": 2.73, "r²SCAN": 1.48}, "distance_between_the_minima_u½Å": {"HSE06": 2.56, "DD-r²SCAN": 2.68, "HISS": 2.71, "r²SCAN": 2.32}, "longest_move_of_an_atom_Å": {"HSE06": 0.12, "DD-r²SCAN": 0.12, "HISS": 0.13, "r²SCAN": 0.11}, "part_of_each_relaxation_energy_from_ions_beyond_the_cell_eV": 0.26, "states": [{"charge": 3, "net_spin_μB": 1, "structure_in_HSE06": "One W lies 0.49 Å from a 6-fold site of In, with 7 O at 1.93 to 2.42 Å. One Sn lies on a 5-fold site of Ga, with 5 O at 1.96 to 2.15 Å. Those two atoms are 4.03 Å apart.", "relaxation_energy_eV": {"HSE06": 0.94, "DD-r²SCAN": 1.01, "HISS": 1.05, "r²SCAN": 0.84}, "phonon_energy_meV": {"HSE06": 31, "DD-r²SCAN": 31, "HISS": 32, "r²SCAN": 31}, "Huang_Rhys_factor": {"HSE06": 26.0, "DD-r²SCAN": 28.0, "HISS": 29.0, "r²SCAN": 22.0}}, {"charge": 2, "net_spin_μB": 2, "structure_in_HSE06": "One W lies 0.39 Å from a 6-fold site of In, with 7 O at 2.07 to 2.26 Å. One Sn lies on a 5-fold site of Ga, with 5 O at 1.96 to 2.15 Å. Those two atoms are 3.90 Å apart.", "relaxation_is_a_rough_one_from_an_extended_curve_in": "HSE06 and r²SCAN", "relaxation_energy_eV": {"HSE06": 0.95, "DD-r²SCAN": 1.06, "HISS": 1.12, "r²SCAN": 0.72}, "phonon_energy_meV": {"HSE06": 30, "DD-r²SCAN": 30, "HISS": 31, "r²SCAN": 29}, "Huang_Rhys_factor": {"HSE06": 27.0, "DD-r²SCAN": 30.0, "HISS": 32.0, "r²SCAN": 19.0}}], "electron_capture": {"reaction": "Sn_Ga–W_In(+3) + e⁻ → Sn_Ga–W_In(+2)", "centre": "attractive", "energy_released_eV": {"HSE06": 0.67, "DD-r²SCAN": 1.35, "HISS": 1.31, "r²SCAN": 0.31}, "barrier_rests_on_an_extended_curve_in": "HSE06, DD-r²SCAN, HISS and r²SCAN", "barrier_on_the_curves_eV": {"HSE06": 0.02, "DD-r²SCAN": 0.02, "HISS": 0.01, "r²SCAN": 0.06}, "Marcus's_barrier_eV": {"HSE06": 0.02, "DD-r²SCAN": 0.02, "HISS": 0.01, "r²SCAN": 0.07}, "emitted_light_eV": {"DD-r²SCAN": 0.29, "HISS": 0.19}, "absorbed_light_that_frees_the_carrier_eV": {"HSE06": 1.62, "DD-r²SCAN": 2.36, "HISS": 2.36, "r²SCAN": 1.15}, "doubts_on_the_cross_section": "The coupling along the line is very weak, as it is where symmetry forbids it, so other vibrations, or a band just past the edge, may carry the capture. An attractive centre often captures much faster through its hydrogen-like states.", "direct_multiphonon_cross_section_at_300_K_cm²": {"HSE06": 6.1e-16, "DD-r²SCAN": 9.8e-16, "HISS": 1.3e-15, "r²SCAN": 1.2e-16}, "its_range_among_the_hybrids_in_decades": 0.3, "in_HSE06": {"coupling_eV_per_u½Å": 0.0029, "coupling_taken_at": "Sn_Ga–W_In(+2)", "Sommerfeld_factor_at_300_K": 21.0, "coefficient_at_300_K_cm³_per_s": 1.4e-08, "cross_section_cm²": {"150 K": 1.2e-15, "450 K": 4.1e-16}, "its_activation_energy_near_300_K_eV": -0.02}}, "hole_capture": {"reaction": "Sn_Ga–W_In(+2) + h⁺ → Sn_Ga–W_In(+3)", "centre": "repulsive", "energy_released_eV": {"HSE06": 2.35, "DD-r²SCAN": 2.73, "HISS": 2.73, "r²SCAN": 1.48}, "barrier_rests_on_an_extended_curve_in": "HSE06 and HISS", "Marcus's_barrier_eV": {"HSE06": 0.51, "DD-r²SCAN": 0.7, "HISS": 0.63, "r²SCAN": 0.16}, "emitted_light_eV": {"HSE06": 1.4, "DD-r²SCAN": 1.72, "HISS": 1.69, "r²SCAN": 0.64}, "its_width_at_0_K_eV": {"HSE06": 0.45, "DD-r²SCAN": 0.46, "HISS": 0.47, "r²SCAN": 0.44}, "absorbed_light_that_frees_the_carrier_eV": {"DD-r²SCAN": 3.8, "HISS": 3.85}, "doubts_on_the_cross_section": "A point charge overstates the repulsion of so heavy or weakly screened a carrier.", "direct_multiphonon_cross_section_at_300_K_cm²": {"HSE06": "under 1e-24", "DD-r²SCAN": "under 1e-24", "HISS": "under 1e-24", "r²SCAN": 6.7e-24}, "in_HSE06": {"coupling_eV_per_u½Å": 0.0098, "coupling_taken_at": "Sn_Ga–W_In(+2)", "Sommerfeld_factor_at_300_K": 1.3e-06}}, "agreement_between_methods": {"the_level_lies": {"in the gap's upper half": "HSE06, DD-r²SCAN, HISS and r²SCAN"}, "the_lower_barrier_on_the_curves_is": {"the electron's": "HSE06, DD-r²SCAN, HISS and r²SCAN"}, "the_electron's_capture_is": {"not inverted": "HSE06 and r²SCAN", "inverted": "DD-r²SCAN and HISS"}, "the_hole's_capture_is": {"inverted": "HSE06, DD-r²SCAN, HISS and r²SCAN"}, "range_of_λ_among_the_hybrids_as_percent_of_its_mean": 13}, "atoms_in_HSE06": {"orbital_that_takes_the_carrier": "By Löwdin's projections at x = 0.5 and one k-point, which can make like atoms differ, it has 70% on W1 (mostly d), and 1% on the half of the atoms that is furthest from the defect.", "bonds_and_near_distances_that_change_most_Å_from_+3_to_+2": ["O7–W1 2.418 → 2.260", "O1–W1 1.932 → 2.074", "O3–W1 1.972 → 2.065", "O6–W1 1.976 → 2.067", "O1–In2 2.269 → 2.182", "O1–In1 2.262 → 2.181"], "columns": "atom | place at x = 0, in Å from the defect's middle | move to x = 1, in Å | moments at x = 0 and 1, in μB | Bader charges likewise", "nearest_atoms": ["W1 | 0.88 0.50 1.74 | -0.07 -0.04 -0.09 | 0.77 1.58 | 2.87 2.49", "Sn1 | -0.88 -0.50 -1.74 | 0.02 0.01 0.01 | 0.00 0.00 | 2.52 2.52", "O1 | 2.45 1.42 2.38 | 0.05 0.03 -0.04 | 0.02 0.04 | -1.25 -1.30", "O2 | 0.80 0.46 -2.09 | 0.02 0.01 0.01 | 0.00 0.00 | -1.30 -1.30", "O3 | -0.84 1.35 2.22 | -0.10 0.04 0.04 | 0.03 0.05 | -1.25 -1.29", "O4 | -2.57 0.49 -1.93 | 0.01 -0.01 0.01 | 0.00 0.00 | -1.32 -1.32", "O5 | -0.88 -2.47 -1.93 | 0.01 0.01 0.01 | 0.00 0.00 | -1.32 -1.32", "O6 | 0.75 -1.41 2.22 | -0.01 -0.10 0.04 | 0.03 0.05 | -1.25 -1.28", "O7 | -0.79 -0.47 0.29 | 0.03 0.02 0.02 | 0.01 0.02 | -1.31 -1.32", "O8 | 0.79 2.10 0.45 | 0.00 0.09 -0.02 | 0.01 0.03 | -1.28 -1.30", "O9 | 2.21 -0.37 0.45 | 0.07 -0.04 -0.02 | 0.01 0.03 | -1.28 -1.30", "O10 | -0.87 -0.50 -3.89 | 0.01 0.01 0.00 | 0.00 0.00 | -1.33 -1.33", "O11 | 0.85 0.49 3.90 | -0.02 -0.01 -0.02 | 0.00 0.01 | -1.28 -1.29", "In1 | 4.14 0.45 1.22 | -0.02 0.01 0.03 | 0.01 0.02 | 1.99 1.99", "In2 | 2.46 3.36 1.20 | 0.00 -0.02 0.04 | 0.01 0.02 | 1.99 1.98"]}, "curves_in_HSE06": {"columns": "x | Q in u½Å | the cell's energy in eV above its own minimum, of Sn_Ga–W_In(+3) | of Sn_Ga–W_In(+2). Brackets mark a point that the curve leaves out, as one charge's electrons are changing their state there or before it, and a dash one that wasn't obtained.", "points": ["-1.72 | -4.39 | 2.293 | –", "-1.28 | -3.28 | 1.414 | –", "-0.87 | -2.21 | 0.617 | –", "-0.44 | -1.12 | 0.152 | (0.837)", "0.00 | 0.00 | 0.000 | (0.630)", "0.25 | 0.64 | 0.046 | 0.396", "0.50 | 1.28 | 0.179 | 0.178", "0.75 | 1.92 | 0.393 | 0.044", "1.00 | 2.56 | 0.683 | 0.000", "1.44 | 3.69 | 1.360 | 0.138", "1.93 | 4.92 | (2.326) | 0.596", "2.42 | 6.19 | (3.570) | 1.398", "2.95 | 7.53 | (5.126) | 2.602"]}, "host_crystal": {"primitive_cell_Å": ["6.6346 0.0248 0.0275", "-1.6479 2.8543 0.0000", "1.6985 0.9806 8.6074"], "supercell_matrix": [[-2, -3, 1], [0, 3, -1], [-1, -3, -1]], "nearest_image_Å": 13.2, "means_over_directions_in_r²SCAN": {"optical_permittivity": 4.05, "static_permittivity": 11.9, "mean_longitudinal_optical_phonon_meV": 70}, "masses_of_one_band_and_valley_in_HSE06": {"electron": {"density_of_states": 0.25, "harmonic_mean": 0.25}, "hole": {"density_of_states": 2.1, "harmonic_mean": 1.7}}}, "notes_on_the_results": {"notes_with_values_in_HSE06_unless_they_name_another_method": ["The search for starts, in HSE06 or r²SCAN, met a state well under its own lowest Sn_Ga–W_In(+3), at this charge or another, in which the host had rearranged further or another defect had formed. That state wasn't taken as a start.", "The search for starts, in HSE06 or r²SCAN, met a state a little under its own lowest Sn_Ga–W_In(+2), at this charge or another, in which the host had rearranged further or another defect had formed. That state wasn't taken as a start.", "In the search for starts this pair at +3 and +2 lay above its separated parts at every Fermi level, so there it isn't bound, and would last only while they can't move."]}, "run_times": ["HSE06 relaxation and search for lower electronic states in our DFT code, 3 runs (168 atoms): 26 to 35 s each on one H100.", "HSE06 in our DFT code: both charges' relaxations, the points of both curves, and the searches for lower electronic states (168 atoms): 305 s on one H100.", "HSE06 relaxation of the perfect supercell, and band edges in the primitive cell, in our DFT code (168 atoms): 20 s on one H200.", "HSE06 electron–phonon couplings with the band edges in our DFT code (168 atoms): 231 s on one H100.", "DD-r²SCAN in our DFT code: both charges' relaxations, the points of both curves, and the searches for lower electronic states (168 atoms): 394 s on one H100.", "DD-r²SCAN relaxation of the perfect supercell, and band edges in the primitive cell, in our DFT code (168 atoms): 27 s on one H200.", "HISS in our DFT code: both charges' relaxations, the points of both curves, and the searches for lower electronic states (168 atoms): 409 s on one H100.", "HISS relaxation of the perfect supercell, and band edges in the primitive cell, in our DFT code (168 atoms): 41 s on one H200.", "r²SCAN in our DFT code: both charges' relaxations, the points of both curves, and the searches for lower electronic states (168 atoms): 1,760 s on 32 vCPUs (AMD EPYC 9755).", "r²SCAN relaxation of the perfect supercell, and band edges in the primitive cell, in our DFT code (168 atoms): 18 s on 32 vCPUs (AMD EPYC)."]}